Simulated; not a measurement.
{"formula": "SrAg2GeS4", "space_group": "Pmn2_1", "property": "effective masses", "method": {"name": "r²SCAN+rVV10 without spin–orbit coupling or phonons, as the bare bands' conductivity masses, averaged over each edge's carriers at 300 K", "program": "The DFT code and BoltzTraP2 26.3.1", "known_error": "In our tests against HSE06 with spin–orbit coupling, r²SCAN's mean masses were 8% off for the electrons of 12 semiconductors and 13% off for the holes of nine, which were mostly too light."}, "notes": ["A carrier's mass is the harmonic mean over directions.", "The distance to the next band is the least at one k-point, among the states within 0.1 eV of the edge.", "Coordinates of k are in the reciprocal axes of the conventional cell.", "The remaining notes are on the crystal's structure and ground state.", "r²SCAN+rVV10 puts Cu's and Ag's filled d levels too high, so such a compound's gap is typically 0.6 to 1.1 eV too narrow, and can close."], "caution": "The crystal's structure or ground state is in some doubt; see the notes after the results.", "structure": {"cell": {"a": 9.38, "b": 6.317, "c": 6.338}, "sites": [["Ag", "4b", 0.251, 0.2232, 0], ["Sr", "2a", 0, 0.2456, 0.4689], ["Ge", "2a", 0, 0.6892, 0.0132], ["S", "2a", 0, 0.3467, 0.9382], ["S", "2a", 0, 0.7218, 0.3636], ["S", "4b", 0.1964, 0.8314, 0.8893]], "relaxed_in": "r²SCAN+rVV10", "starting_structure": "a calculated one from the Alexandria database"}, "values": {"electron_mass_mₑ": 0.24, "electron_masses_by_direction_mₑ": {"along a": 0.21, "along c": 0.23, "along b": 0.27}, "electron_density_of_states_mass_mₑ": 0.23, "effective_density_of_conduction_states_at_300_K_per_cm3": 2.8e+18, "conduction_bottom_at": "Γ", "distance_to_the_next_conduction_band_eV": 0.82, "hole_mass_mₑ": 0.92, "hole_masses_by_direction_mₑ": {"along b": 0.45, "along a": 1.8, "along c": 2.2}, "hole_density_of_states_mass_mₑ": 1.2, "effective_density_of_valence_states_at_300_K_per_cm3": 3.1e+19, "valence_top_at": "zone-boundary point k = (0, 0.5, 0)", "distance_to_the_next_valence_band_eV": 0.31}, "ground_state": {"method": "r²SCAN+rVV10", "program": "dft", "energy_above_hull_meV_per_atom": 52, "magnetic_order": "none"}, "notes_on_the_results": {"notes": ["The remaining notes are on the crystal's structure and ground state.", "The crystal lies 52 meV per atom above another structure of this formula, one from OQMD in space group I222."]}, "run_times": {"this_property": ["r²SCAN+rVV10 single point with band energies, 6 runs (16 atoms, 24 k-points): from 12 s (bands at 36 k-points) to 46 s (bands at 320 k-points) on 16 vCPUs (AMD EPYC), summing to 3.2 min.", "BoltzTraP2, band interpolation and Boltzmann transport (16 atoms, 5 bands, 587 irreducible k-points): 12 s on 4 vCPUs (AMD EPYC).", "Together these used 53 vCPU-minutes."]}}